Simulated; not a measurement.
{"formula": "Na3Nd2TmTe6", "space_group": "C2/m", "property": "Bader charges", "method": {"name": "r²SCAN+rVV10, with Bader's analysis of the density", "program": "our DFT code", "known_error": "In our tests on ten compounds of lanthanides with 4f in the core, our DFT code's charge on the lanthanide was 0.03 to 0.08 e higher than VASP's, and no other element's differed by more."}, "notes": ["A Bader charge is not an oxidation state: in a salt it's usually smaller, and in an alloy it also counts how the atoms share the space.", "Our own script averages the atoms' charges, and gives any maximum of the density on a bond between two like atoms of a non-metal or metalloid to those atoms.", "The values leave out spin–orbit coupling.", "The remaining notes are on the crystal's structure and ground state.", "Nd and Tm are calculated as trivalent, with their 4f electrons held in the core, so those moments and levels are left out. Their PAW files are pslibrary's, regenerated with an added f projector that was set by agreement with VASP.", "Tm's empty 4f level may really lie below the conduction band, and narrow the gap.", "The gap in r²SCAN+rVV10 is typically 20 to 30% too narrow, by our tests.", "With spin–orbit coupling a gap in r²SCAN+rVV10 is usually too narrow, so it needn't be nearer the real one than the gap without.", "The ground state's values with spin–orbit coupling are our DFT code's without it, plus the changes that VASP finds in r²SCAN, since our DFT code can't add it with our PAW files that hold 4f electrons in the core."], "caution": "The crystal's structure or ground state is in some doubt; see the notes after the results.", "structure": {"cell": {"a": 7.723, "b": 13.376, "c": 7.865, "beta": 109.14}, "sites": [["Na", "2a", 0, 0, 0], ["Na", "4g", 0, 0.3299, 0], ["Nd", "4h", 0, 0.1661, 0.5], ["Tm", "2d", 0, 0.5, 0.5], ["Te", "4i", 0.2576, 0, 0.7395], ["Te", "8j", 0.2411, 0.3385, 0.7393]], "relaxed_in": "r²SCAN+rVV10", "starting_structure": "a calculated one from the Alexandria database"}, "values": {"mean_charges_e": {"Na": 0.86, "Nd": 1.77, "Tm": 1.81, "Te": -1.32}, "mean_basin_volumes_Å3": {"Na": 10.1, "Nd": 21.2, "Tm": 16.7, "Te": 49.1}}, "ground_state": {"method": "r²SCAN+rVV10", "program": "our DFT code", "energy_above_hull_meV_per_atom": 4, "magnetic_order_without_4f_moments": "none"}, "notes_on_the_results": {"notes": ["The remaining notes are on the crystal's structure and ground state.", "The ground state's band edges weren't searched for again with spin–orbit coupling, so its gap with that may be too wide."]}, "run_times": {"this_property": ["Our DFT code, r²SCAN+rVV10 single point with Bader charges (12 atoms, 96 k-points): 19 s on 16 vCPUs (Intel Xeon)."]}}